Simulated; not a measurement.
{"formula": "LaRu2Ga2", "space_group": "I4/mmm", "property": "Mössbauer parameters", "of": {"nucleus": "99Ru"}, "method": {"name": "r²SCAN", "program": "dft", "known_error": "In our tests its isomer shifts missed 11 measured ones by 0.06 mm/s on average, of a range of 1.9."}, "notes": ["The parameters are for atoms at rest. Velocities are for the γ ray of 89.4 keV. The coupling is eQVzz, for the excited level's tabulated quadrupole moment Q of +231 mb (Stone, IAEA, INDC(NDS)-0833, 2021).", "The isomer shift is against Ru metal, from the density at the nucleus by a straight line that is fitted to the measured shifts of 11 sites. Four of those are complex ions, which we calculated in salts of our own choice. We haven't compared this nucleus's calculated couplings with measured ones."], "values": {"sites": {"Ru": {"isomer_shift_mm_per_s": -0.42, "quadrupole_coupling_mm_per_s": 0.71, "Vzz_1e21_V_per_m2": 9.13, "asymmetry": 0, "Vzz_axis": "along c"}}}, "structure": {"cell": {"a": 4.463, "c": 9.449}, "sites": [["La", "2a", 0, 0, 0], ["Ru", "4d", 0, 0.5, 0.25], ["Ga", "4e", 0, 0, 0.361]], "relaxed_in": "r²SCAN", "starting_structure": "a calculated one from the Open Quantum Materials Database"}, "ground_state": {"method": "r²SCAN", "program": "dft", "energy_above_hull_meV_per_atom": 33, "magnetic_order": "none"}, "notes_on_the_results": {"notes": ["By Löwdin's projections, Ru's d orbitals hold 7.54 electrons, and dxy + dx²−y² − (dxz + dyz)/2 − dz² is −0.23, with z along the axis of Vzz. These counts move charge from anions to cations, so they compare only between sites with like neighbours, and to about 0.03 electron. A positive imbalance makes Vzz more positive, but uneven p orbitals, which aren't counted, often outweigh it."]}, "run_times": {"this_property": ["r²SCAN single point with electric field gradients, 2 runs (5 atoms): 16 s (2,025 k-points) and 37 s (3,888 k-points) on 4 vCPUs (AMD EPYC).", "r²SCAN single point (5 atoms, 972 k-points): 13 s on 4 vCPUs (AMD EPYC).", "Together these used 4.4 vCPU-minutes."]}}